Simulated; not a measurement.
{"formula": "CeBr3", "space_group": "Cmcm", "property": "magnetic ground state among collinear orders", "method": {"name": "r²SCAN+rVV10", "program": "dft", "known_error": "On compounds of Ce, Yb and the actinides in our tests, it told rightly whether a magnet has a net moment or is an antiferromagnet in 29 of 41, and gave moments to 30 of 43 that have no magnetic order. Its competing phases and elements may have used any of our builds. Put on one zero, their energies agreed within 0.13 meV per atom in nine of ten, but about one magnetic run in fifty ended in another state."}, "notes": ["The moments are spins alone, and a site's is that within a sphere whose radius is about 0.4 of its atom's shortest bond.", "r²SCAN leaves the 4f electron of trivalent Ce at the Fermi level, which can make an insulator a metal. A partly filled 4f shell has several states in r²SCAN, and a calculation can end in one that is up to 0.1 eV per atom above the lowest.", "The moment on Ce is the spin alone, without the orbital moment, which opposes the spin and is usually larger."], "caution": "Some of these results are doubtful; see the notes after them.", "values": {"magnetic_order": "antiferromagnetic", "kind_of_order_is_decided_in_this_method": false, "net_moment_μB_per_formula_unit": 0.0, "site_moments_μB": {"Ce": [1.0, -1.0]}, "list_of_orders": [{"order": "spins opposed in none of the Ce–Ce pairs at 4.15 Å, none at 5.05 Å and all at 6.63 Å", "energy_meV_per_magnetic_atom": -132}, {"order": "spins opposed in none of the Ce–Ce pairs at 4.15 Å, all at 5.05 Å and all at 6.63 Å", "energy_meV_per_magnetic_atom": -132}, {"order": "the ground state's order (spins opposed in none of the Ce–Ce pairs at 4.15 Å, all at 5.05 Å and none at 6.63 Å)", "energy_meV_per_magnetic_atom": -132}, {"order": "spins opposed in none of the Ce–Ce pairs at 4.15 Å, half at 5.05 Å and all at 6.63 Å", "energy_meV_per_magnetic_atom": -132}, {"order": "spins opposed in all of the Ce–Ce pairs at 4.15 Å, half at 5.05 Å and half at 6.63 Å", "energy_meV_per_magnetic_atom": -132}, {"order": "parallel spins", "energy_meV_per_magnetic_atom": 0}]}, "structure": {"cell": {"a": 4.154, "b": 12.59, "c": 9.207}, "sites": [["Ce", "4c", 0, 0.2433, 0.25], ["Br", "4c", 0, 0.5785, 0.25], ["Br", "8f", 0, 0.1438, 0.564]], "relaxed_in": "r²SCAN+rVV10", "starting_structure": "a calculated one from the Open Quantum Materials Database"}, "ground_state": {"method": "r²SCAN+rVV10", "program": "dft", "energy_above_hull_meV_per_atom": 8}, "notes_on_the_results": {"notes": ["By their coarse meshes of k-points, the list's energies can be several meV off.", "The crystal lies 8 meV per atom above another structure of this formula, one from the Materials Project in space group P6_3/m.", "The magnetic order is undecided, since the states that were compared may fill their orbitals differently. The values are for the one that ends lowest. Spins are parallel out to 4.15 Å, and opposed in all of the Ce–Ce pairs at 5.05 Å and in none at 6.63 Å. The spins form alternating (001) layers, 4.6 Å apart.", "This is the lowest state found from eight collinear starts. The list's distances and energies, per Ce, are from rougher runs with fewer k-points, on the structure relaxed from parallel spins. With the full k-points, this state lies 132 meV per Ce below parallel spins. Relaxing the crystal in its magnetic order failed or led to another order, so its structure is not its own minimum. The list leaves out further states, from −132 up.", "Started afresh as the opposed orders were, parallel spins lie at −132 meV per Ce too, with another filling of the orbitals. So the differences from parallel spins in the list aren't couplings of the spins, and the order is in doubt.", "Beside the open 4f shell of trivalent Ce, the gap in r²SCAN+rVV10 usually opens at the 4f levels, and one of this size was typically a third of HSE06's in our tests."]}}